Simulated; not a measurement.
{"formula": "Tl3BiNp2S6", "space_group": "C2/m", "property": "Bader charges", "method": {"name": "r²SCAN+rVV10, with Bader's analysis of the density", "program": "our DFT code", "known_error": "In our tests on over 100 crystals, our DFT code's and VASP's mean charges of an element differed by 0.01 e in the median, and by about 0.3 e at most, in perchlorates, where our DFT code's match a calculation with all the electrons."}, "notes": ["A Bader charge is not an oxidation state: in a salt it's usually smaller, and in an alloy it also counts how the atoms share the space.", "Our own script averages the atoms' charges, and gives any maximum of the density on a bond between two like atoms of a non-metal or metalloid to those atoms.", "The values leave out spin–orbit coupling.", "The remaining notes are on the crystal's structure and ground state.", "A partly filled 5f shell has several states in r²SCAN, and a calculation can end in one that is up to 0.1 eV per atom above the lowest, with another gap and another ranking of the magnetic orders.", "The ground state's moments on neptunium are the spins alone, without the orbital moments that spin–orbit coupling brings. The real moments on neptunium, and their order, may be quite different, or they may vanish.", "r²SCAN puts the filled 5f levels of neptunium too high and the empty ones too low, so the real gap may be much wider than r²SCAN's.", "With spin–orbit coupling a gap in r²SCAN+rVV10 is usually too narrow, so it needn't be nearer the real one than the gap without.", "r²SCAN+rVV10 can choose the wrong magnetic order, or give one to a crystal that really has none."], "values": {"mean_charges_e": {"Tl": 0.6, "Bi": 1.35, "Np": 1.87, "S": -1.15}, "mean_basin_volumes_Å3": {"Tl": 30.1, "Bi": 22.1, "Np": 21.1, "S": 28.4}}, "structure": {"cell": {"a": 7.108, "b": 12.367, "c": 7.778, "beta": 107.93}, "sites": [["Tl", "2a", 0, 0, 0], ["Tl", "4g", 0, 0.3329, 0], ["Bi", "2d", 0, 0.5, 0.5], ["Np", "4h", 0, 0.1658, 0.5], ["S", "4i", 0.2333, 0, 0.7066], ["S", "8j", 0.2363, 0.332, 0.7065]], "relaxed_in": "r²SCAN+rVV10", "starting_structure": "a calculated one from the Alexandria database"}, "ground_state": {"method": "r²SCAN+rVV10", "program": "our DFT code", "energy_above_hull_meV_per_atom": 24, "magnetic_order": "antiferromagnetic"}, "run_times": {"this_property": ["Our DFT code, r²SCAN+rVV10 single point with Bader charges (24 atoms, 80 k-points, spin-polarised): 2.4 min on 16 vCPUs (Intel Xeon)."]}}